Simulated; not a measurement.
{"formula": "Mg5Ag2In2", "space_group": "Cmce", "property": "electric field gradients and quadrupole couplings", "method": {"name": "r²SCAN", "program": "dft", "known_error": "In our tests on 74 crystals, 83 quadrupole couplings of various elements lay typically 10% from the measured ones, and within 25% four times in five, though small ones can be far off."}, "notes": ["The gradients are for atoms at rest. Vzz is the tensor's principal value of largest size. A coupling is the size of eQVzz/h, for the isotope's tabulated quadrupole moment Q (Stone, IAEA, INDC(NDS)-0833, 2021). A site's number counts its element's sites in the structure's order.", "Spin–orbit coupling is left out, which can move the gradients at and beside In. In our tests it moved some heavy elements' by next to nothing, and Bi's in Bi₂Se₃ by over half."], "caution": "Some of these results are doubtful; see the notes after them.", "values": {"sites": {"Mg1": {"Vzz_1e21_V_per_m2": 0.7, "asymmetry": 0.21, "isotope": "25Mg", "quadrupole_coupling_size_MHz": 3.37, "highest_NQR_line_MHz": 1.0}, "Mg2": {"Vzz_1e21_V_per_m2": -0.52, "asymmetry": 0.48, "isotope": "25Mg", "quadrupole_coupling_size_MHz": 2.52, "highest_NQR_line_MHz": 0.727}, "Ag": {"Vzz_1e21_V_per_m2": -6.1, "asymmetry": 0.31}, "In": {"Vzz_1e21_V_per_m2": 6.37, "asymmetry": 0.15, "Vzz_axis": "at 89° to its shortest bond (to Mg)", "isotope": "115In", "quadrupole_coupling_size_MHz": 119, "highest_NQR_line_MHz": 19.8}}}, "structure": {"cell": {"a": 14.536, "b": 7.393, "c": 7.444}, "sites": [["Mg", "4a", 0, 0, 0], ["Mg", "16g", 0.1223, 0.1634, 0.333], ["Ag", "8f", 0, 0.1338, 0.6336], ["In", "8d", 0.2125, 0, 0]], "relaxed_in": "r²SCAN", "starting_structure": "a calculated one from the Alexandria database"}, "ground_state": {"method": "r²SCAN", "program": "dft", "energy_above_hull_meV_per_atom": 99, "magnetic_order": "none"}, "notes_on_the_results": {"notes": ["Among the atoms of In, Vzz lies along 2 different directions.", "By Löwdin's projections, In's p orbital along the axis of Vzz holds 0.88 electrons, and the two across it 1.06 each on average. These counts move charge from anions to cations, so they compare only between sites with like neighbours, and to about 0.03 electron. In our tests an imbalance of under 0.2 electron followed the gradient poorly.", "At Mg1, Mg2 and Ag, a coarser mesh of k-points may change the gradient by up to a quarter, or by 0.04 × 10²¹ V/m² where it is small."]}, "run_times": {"this_property": ["r²SCAN single point with electric field gradients, 2 runs (18 atoms): 10 s (300 k-points) and 17 s (560 k-points) on 16 vCPUs (AMD EPYC).", "r²SCAN single point (18 atoms, 256 k-points): 82 s on 16 vCPUs (Intel Xeon).", "Together these used 29 vCPU-minutes."]}}